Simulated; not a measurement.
{"step": "Al(N(CH3)2)Cl2* → Al(N(CH3)2)Cl* + Cl*", "face": "IrAl(110)", "about": "Part of a network of reactions for the thermal atomic layer deposition of IrAl on itself. The slab was cut from the crystal at rev-vdW-DF2's lattice (a = 3.006 Å), and is 6.5 Å thick, with its lowest 50% of atoms held and Al and Ir outermost. In rev-vdW-DF2 it had the lowest surface energy, by only 1 to 3%, of 8 endings of 5 low-index faces that aren't polar, each in its smallest cell, at chemical potentials midway between those of the film's equilibria with its two neighbouring solids. In rev-vdW-DF2's tests of this slab with Cl, CO and an adatom, a finer k-mesh than the energies' moved an energy of adsorption by up to 0.04 eV (2.2%), a wider cell (where the site was the same) by 0.02 eV (1.0%), and more held layers by 0.08 eV (4.1%), where the percentages are of those energies' mean size.", "method": "Plane-wave PAW DFT in our DFT code. rev-vdW-DF2 made the structures and vibrations, from starts that learned potentials proposed, and r²SCAN+rVV10, optB88-vdW and RPBE are single points on those structures. optB88-vdW is close kin to rev-vdW-DF2, so their agreement shows little, and RPBE has no dispersion, so it binds large fragments too weakly. A star marks what is adsorbed. Each fragment is alone in its cell on a clean face, where a film that grows is crowded and rough. Energies are electronic, with no zero-point energy unless they say so. The slab is Al32Ir32, with its lowest 32 atoms held, in a cell of 1.02 nm² by 25 Å, with a dipole correction. Its k-mesh is 2×2 shifted for structures and 3×3 for energies, which are extrapolated from a Gaussian smearing of 0.2 eV. Each energy had a search for lower electronic states. rev-vdW-DF2's also tested for a magnet, and the other methods have spin only where it found one. Wavenumbers are with the slab held still, so by the reduced mass the stretch of a bond to one of its atoms is too low, by up to about half where that atom is much the lighter. Reactants and products are each at their lowest found, and apart, from runs that aren't among those timed here. Free molecules and solids were relaxed in rev-vdW-DF2 too, in cells and meshes of their own, and each method has one cutoff for them and the slab. Atoms count as bonded within 1.22 times the sum of their covalent radii plus 0.1 Å, and hollows of different stacking aren't told apart.", "search": "The learned potential PET-MAD began 18 scans and 40 guesses with the bonds half made, and refined the lowest, which it also tried at 24 other places. Another learned potential climbed from 32 copies of the lowest tops. DFT tried 3 of the lowest paths, and a lower one may exist. Moves between sites and conformers are taken to be faster than the step. One calculator jumped between all these structures, which is the likely cause of any warning on its trajectory's energy.", "known_errors": ["Against 15 barriers of small molecules on Ru, Rh, Ir and NiAl, derived from measurements (three are those of functionals that match molecular beams, one of them RPBE), the mean absolute error was 0.41 eV (46% of the mean size) in rev-vdW-DF2, 0.50 (55%) in r²SCAN+rVV10, 0.35 (39%) in optB88-vdW and 0.16 (18%) in RPBE. On average rev-vdW-DF2 put the 7 from the gas 0.56 eV (77%) too low, the 5 splittings on the surface 0.29 eV (31%) too low and the 3 recombinations 0.28 eV (22%) too high. In rev-vdW-DF2, 29 differences between them of over 0.2 eV (0.87 on average) were 58% off, and 86% had the right sign. So rev-vdW-DF2 missed our pass mark (0.2 eV and 25%, with differences under 50% off and 85% right in sign). RPBE met it. Trends between faces are barely tested. No measured case had a halogen, a precursor or a large ligand, or was on Mo or a silicide.", "In all 26 whole reactions that were checked against tabulated enthalpies (of metal halides, carbonyls and RuO₄), all four methods put the way from the gaseous precursor to the film too far uphill, by a mean 1.6 to 1.9 eV a molecule (47% to 57% of the mean size). Their spread doesn't show this error, and how it's shared among the steps is unknown.", "A random 162 steps were searched again on PET-MAD alone, about three times as hard and from another seed. In rev-vdW-DF2 its top was over 0.1 eV lower (about 14% of a typical barrier) in 24, and that much higher in 11. Only 10 of the lower ones were converged saddles that lead to the products, and those were at most 0.5 eV lower.", "As a test of the program alone, VASP made r²SCAN+rVV10 single points on the same structures for 1099 steps of smaller fragments without spin. Its barriers differed from our DFT code's by a mean 0.004 eV (0.6% of their mean size), and by at most 0.03."], "outcome": "The top is a saddle that was converged on DFT's forces, with a negative curvature along its mode. DFT relaxations from its two sides gave the structures before and after it. Those could stop at 0.05 eV/Å, so either may be a shelf and no true minimum.", "top_above_the_reactants_eV": {"rev-vdW-DF2": 0.29, "r²SCAN+rVV10": 0.34, "optB88-vdW": 0.31, "RPBE": 0.26, "range": "0.08 eV, 27% of their mean size (0.05 eV without RPBE)"}, "top_above_the_free_molecule_eV": {"rev-vdW-DF2": -2.27, "r²SCAN+rVV10": -2.48, "optB88-vdW": -2.3, "RPBE": -0.93, "range": "1.55 eV, 78% of their mean size (0.21 eV without RPBE)", "signs": "agree"}, "reaction_energy_eV": {"rev-vdW-DF2": 0.0, "r²SCAN+rVV10": 0.01, "optB88-vdW": 0.05, "RPBE": -0.05, "range": "0.10 eV, of values near zero (0.05 eV without RPBE)", "signs": "differ, but only by RPBE's"}, "rates": {"about": "By transition-state theory, at kT/h over the highest in free energy of the top and the two sides, with no tunnelling, diffusion or count of equivalent paths. Where two fragments meet, a constant is per site, and is to be multiplied by both coverages. The adsorbate's atoms vibrate harmonically on a rigid slab, with imaginary modes and those under 50 cm⁻¹ raised to that, which understates the entropy of what is loosely bound.", "°C": [200, 300, 400], "forward": {"rev-vdW-DF2_zero_point_change_to_the_top_eV": -0.02, "rev-vdW-DF2_prefactor_over_the_top_at_300_°C_per_s": "8.2e+12", "log10_rate_constant_per_s": {"rev-vdW-DF2": [10.0, 10.5, 10.9], "r²SCAN+rVV10": [9.5, 10.1, 10.6], "optB88-vdW": [9.8, 10.4, 10.8], "RPBE": [10.3, 10.8, 11.2], "range": [0.8, 0.7, 0.6], "range_without_RPBE": [0.5, 0.4, 0.3]}}, "backward": {"rev-vdW-DF2_zero_point_change_to_the_top_eV": 0.0, "rev-vdW-DF2_prefactor_over_the_top_at_300_°C_per_s": "2.0e+12", "log10_rate_constant_per_s": {"rev-vdW-DF2": [9.2, 9.8, 10.1], "r²SCAN+rVV10": [8.8, 9.4, 9.9], "optB88-vdW": [9.5, 10.0, 10.4], "RPBE": [9.1, 9.6, 10.0], "range": [0.7, 0.6, 0.5], "range_without_RPBE": [0.7, 0.6, 0.5]}}, "from_the_gas": {"about": "Of an ideal gas that is trapped at every collision, and then either leaves or takes this step, on 15 sites a nm².", "collisions_per_site_and_s_at_10_Pa": [6800.0, 6200.0, 5700.0], "log10_chance_per_collision": {"rev-vdW-DF2": [0.0, 0.0, 0.0], "r²SCAN+rVV10": [0.0, 0.0, 0.0], "optB88-vdW": [0.0, 0.0, 0.0], "RPBE": [0.0, 0.0, 0.0], "range": [0.0, 0.0, 0.0], "range_without_RPBE": [0.0, 0.0, 0.0]}}}, "in_rev-vdW-DF2": {"apart": {"Al(N(CH3)2)Cl2*": "Al to 1 Al and 1 Ir; N to 1 Al; Cl to 1 Ir", "Al(N(CH3)2)Cl*": "Al to 2 Al and 2 Ir; N to 1 Al", "Cl*": "Cl to 2 Al and 1 Ir"}, "along_the_path": {"before": {"eV_against_the_top_on_the_structures_mesh": -0.16, "parting_Al1–Cl12_Å": 2.35, "bonded": "Al to 1 Al and 1 Ir; N to 1 Al; Cl to 1 Ir"}, "top": {"eV_against_the_top_on_the_structures_mesh": 0.0, "parting_Al1–Cl12_Å": 3.19, "bonded": "Al to 1 Al and 1 Ir; N to 1 Al; Cl to 1 Al and 1 Ir"}, "after": {"eV_against_the_top_on_the_structures_mesh": -0.35, "parting_Al1–Cl12_Å": 5.15, "bonded": "Al to 2 Al and 2 Ir; N to 1 Al; Cl to 1 Al and 1 Ir"}}, "at_the_top": {"bonds_to_the_slab_Å": {"Al1–Ir(s)": [2.37], "Al1–Al(s)": [2.82], "N6–Al(s)": [2.05], "Cl12–Ir(s)": [2.53], "Cl12–Al(s)": [2.56]}, "own_bonds_Å": {"Al1–N6": 1.93, "C2–N6": 1.48, "N6–C7": 1.48, "Al1–Cl11": 2.12}, "bader_charge_e": -0.16, "bader_charges_e": {"Al1": 2.15, "C2": 0.28, "N6": -1.5, "C7": 0.29, "Cl11": -0.81, "Cl12": -0.65}, "work_function_eV": {"clean": 5.22, "with_it": 4.97}, "d_band_centre_of_the_bonded_atoms_when_clean_eV": -1.69, "largest_move_of_a_slab_atom_Å": 0.41, "wavenumbers_cm-1": "56i 36 64 78 91 102 120 176 182 209 214 245 258 279 353 450 523 557 881 1016 1076 1086 1140 1210 1384 1412 1418 1433 1440 1454 2893 2907 2961 2974 2981 2996", "structure_Å": "Al1 0.00 0.00 2.11; C2 2.44 1.06 3.13; H3 2.14 1.06 4.19; H4 2.06 1.98 2.65; H5 3.54 1.07 3.06; N6 1.90 -0.13 2.43; C7 2.36 -1.35 3.15; H8 3.46 -1.39 3.15; H9 2.00 -1.33 4.19; H10 1.98 -2.26 2.65; Cl11 -1.06 0.45 3.90; Cl12 -1.06 -3.01 1.99; Al(s) 2.24 -0.15 0.41; Ir(s) -0.42 -0.10 -0.22; Al(s) 0.47 -2.56 -0.01; Ir(s) -2.23 -2.52 -0.20"}}, "notes": ["No barrier was sought between the gas and its adsorbed state."], "run_times": ["a search for a fragment's poses with the learned potential PET-MAD (76 atoms): 667 s on 16 vCPUs (Intel Xeon).", "a search for a step's saddles with the learned potential PET-MAD (76 atoms): 953 s on 16 vCPUs (AMD EPYC).", "rev-vdW-DF2 search for a saddle and its ends in our DFT code, with the learned potential PET-MAD choosing the steps (76 atoms): 681 s on 16 vCPUs (Intel Xeon).", "rev-vdW-DF2 relaxation of a slab in our DFT code (64 atoms): 18 s on 16 vCPUs (AMD EPYC).", "rev-vdW-DF2 single point on a slab in our DFT code, with a search for lower electronic states, 3 runs (64 to 76 atoms): 13 to 189 s each on 16 vCPUs (AMD EPYC).", "r²SCAN+rVV10 single point on a slab in our DFT code, with a search for lower electronic states, 2 runs (64 to 76 atoms): 79 to 224 s each on 16 vCPUs (AMD EPYC, Intel Xeon).", "optB88-vdW single point on a slab in our DFT code, with a search for lower electronic states, 2 runs (64 to 76 atoms): 30 to 86 s each on 16 vCPUs (AMD EPYC, Intel Xeon).", "RPBE single point on a slab in our DFT code, with a search for lower electronic states, 2 runs (64 to 76 atoms): 19 to 44 s each on 16 vCPUs (AMD EPYC).", "searches for saddles and their ends with a learned potential, and not DFT (76 atoms): 22 s on one shared H100.", "rev-vdW-DF2 force constants of an adsorbate by finite differences in our DFT code, 2 runs (76 atoms): 332 to 652 s each on 16 vCPUs (AMD EPYC, Intel Xeon)."]}